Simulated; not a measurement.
{"formula": "Sc2FeRh", "space_group": "P4/mmm", "property": "magnetic ordering temperature, exchange couplings and magnons", "method": {"name": "r²SCAN linear response, with a classical Monte Carlo", "program": "The DFT code and UppASD 6.0.2"}, "notes": ["The spins are turned slightly, with all the electrons free to relax, and the energy is mapped on E = −Σ J e·e over pairs of unit vectors, so a positive J favours parallel spins.", "The Curie–Weiss temperature is much rougher than an ordering temperature, and can have the wrong sign where couplings compete.", "A coupling's neighbours are the number of such pairs that an atom of its first site has, on average.", "The remaining notes are on the crystal's structure and ground state.", "r²SCAN puts the magnetic metals Cr, Fe and Co too low in energy beside many of their compounds, so one that has been made can seem unstable, most of all where that element is among its competing phases.", "r²SCAN can give a metal moments that are too large, or that the real one lacks, and can choose the wrong order."], "caution": "Some of these results are doubtful; see the notes after them.", "structure": {"cell": {"a": 3.165, "c": 6.682}, "sites": [["Sc", "2g", 0, 0, 0.2552], ["Fe", "1c", 0.5, 0.5, 0], ["Rh", "1d", 0.5, 0.5, 0.5]], "relaxed_in": "r²SCAN", "starting_structure": "a calculated one from the Alexandria database"}, "values": {"curie_temperature_K": 877, "mean_field_temperature_K": 1130, "curie_weiss_temperature_K": 1130, "model_keeps_the_order": true, "magnon_bandwidth_meV": 647, "spin_wave_stiffness_meV_Å2": 1620, "exchange_stiffness_pJ_per_m": 15, "mean_spins_with_what_they_induce_μB": {"Fe": 1.51}, "chief_couplings": [{"pair": "Fe–Fe", "distance_Å": 3.17, "neighbours": 4, "J_meV": 46.8}, {"pair": "Fe–Fe", "distance_Å": 6.33, "neighbours": 4, "J_meV": 10.6}, {"pair": "Fe–Fe", "distance_Å": 6.68, "neighbours": 2, "J_meV": 29.7}, {"pair": "Fe–Fe", "distance_Å": 8.04, "neighbours": 8, "J_meV": -1.5}, {"pair": "Fe–Fe", "distance_Å": 13.36, "neighbours": 2, "J_meV": 2.7}]}, "ground_state": {"method": "r²SCAN", "program": "dft", "energy_above_hull_meV_per_atom": 123, "magnetic_order": "ferromagnetic"}, "notes_on_the_results": {"notes": ["In this calculation it is a metal. The moment on Sc (0.40 μB) counts as induced, and not as a spin. Induced moments are by Hirshfeld's partitioning.", "All of one atom's couplings add up to: Fe +291 meV. The model fades them out between 12 and 24 Å, and each sum is of the faded ones, though the chief couplings are given whole.", "In the model this order is stable against every small turn, so no spiral, canting or other order lies lower.", "The magnons are from linear spin-wave theory without anisotropy. The higher magnons would be broadened by the electrons' spin flips.", "The response is on a k-mesh of 1,600 points, with a smearing of 0.1 eV.", "A metal's distant couplings converge slowly. In our test on 142 metals of up to 16 atoms, by the force theorem, a k-mesh 1.5 times as fine, with the couplings faded out by 36 Å, changed the mean-field temperature by a median 1%. It changed those stiffnesses and magnon speeds that we would give as values by a median 3%, and one in ten by over 14%, and it reversed the order's stability against small turns in 9 of the metals."]}, "run_times": {"this_property": ["r²SCAN single point (4 atoms, 216 k-points, spin-polarised, light settings): 4 s on 4 vCPUs (AMD EPYC).", "r²SCAN single point with exchange couplings (4 atoms, 1,600 k-points, spin-polarised): 4.0 min on 4 vCPUs (Intel Xeon).", "UppASD, classical Heisenberg Monte Carlo temperature scan with the model's ground state and spin waves (1 spin and 443 couplings per cell, supercells of some thousands of spins): 7.3 min on 2 vCPUs (AMD EPYC).", "Together these used 31 vCPU-minutes."]}}